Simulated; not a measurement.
{"formula": "PrN", "space_group": "Fm-3m", "property": "infrared spectrum", "method": {"name": "r²SCAN, from the harmonic vibrations at Γ and the Born charges", "program": "our DFT code", "known_error": "In our tests of r²SCAN on 200 measured infrared and Raman lines of 41 crystals, half of the frequencies were within 1.6% and nine in ten within 7%, soft ones worst, but no intensity was compared with a measurement; none of those tests used our PAW files with 4f in the core."}, "notes": ["In our runs in r²SCAN the transverse optical mode of such rare-earth nitrides was soft, and imaginary in LaN, NdN and SmN, whose measured structures are cubic. Other calculations also find cubic LaN unstable at 0 K, but stable at 500 K (Chen et al., arXiv:2104.12879). So the real mode may be much stiffer at room temperature, and any value that rests on it is doubtful.", "By symmetry, the optical modes are T1u, seen in infrared spectra alone.", "The remaining notes are on the crystal's structure and ground state.", "Pr is calculated as trivalent, with its 4f electrons held in the core, so their moment and levels are left out. Its PAW file is pslibrary's, regenerated with an added f projector that was set by agreement with VASP."], "caution": "Some of these results are doubtful; see the notes after them.", "structure": {"cell": {"a": 5.216}, "sites": [["Pr", "4a", 0, 0, 0], ["N", "4b", 0.5, 0.5, 0.5]], "relaxed_in": "r²SCAN", "starting_structure": "a measured one from the Crystallography Open Database"}, "values": {"infrared_active_lines": 1, "strongest_line_cm-1": null}, "ground_state": {"method": "r²SCAN", "program": "our DFT code", "energy_above_hull_meV_per_atom": 0, "magnetic_order_without_4f_moments": "none"}, "notes_on_the_results": {"notes": ["In r²SCAN the gap is only 0.10 eV, just under our limit of 0.1 eV, below which the response to a field may not be converged. So the spectrum's numbers are only as calculated, and the instability is unsure too. None but the number of lines counts as a value.", "The mode at 210i cm⁻¹ would give the strongest line if its frequency were real.", "The Born charges, as means over directions and each element's atoms, are 5.91 for Pr and −5.91 for N.", "An imaginary frequency means that in r²SCAN the crystal would distort along that vibration. Moving the atoms along the vibration at 210i cm⁻¹ would lower the space group to I4mm, R3m or Imm2, or further, depending on how its components are combined.", "The highest longitudinal wave lies at 322 cm⁻¹.", "The lines are at their harmonic, transverse frequencies, and a negative one is imaginary. Stability away from Γ wasn't calculated. Intensities are areas, averaged over directions and for a mole of the formula as it's written. A relative one has the largest as 100. Only the main shares of the kinetic energy are given.", "The remaining notes are on the crystal's structure and ground state.", "In r²SCAN, a gap as narrow as this crystal's is often half the real one, or less."]}, "run_times": {"this_property": ["Our DFT code, r²SCAN DFPT Γ-point phonons, permittivity and Born charges with their ground state (2 atoms, 1,024 k-points, 6,776-point non-uniform k-mesh for the field's response in a reduced basis): 3.4 min on 4 vCPUs (Intel Xeon)."]}}